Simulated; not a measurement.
{"formula": "HfCrSb4", "space_group": "Cm", "property": "magnetic moments under pressure", "method": {"name": "r²SCAN, from cells of slightly less and more volume with the shape and atoms relaxed, at 0 K", "program": "dft", "known_error": "In our tests of r²SCAN on three strongly magnetic metals, the net moment's fall with pressure was within 12% of the measured one in two of them, but three times too small in YFe₂, and in 29 crystals whose d ln m/d ln V was 1 or more, another meta-GGA found no magnetic order in half, and typically differed by a factor of two in the rest."}, "notes": ["The values leave out spin–orbit coupling.", "The remaining notes are on the crystal's structure and ground state.", "r²SCAN puts the magnetic metals Cr, Fe and Co too low in energy beside many of their compounds, so one that has been made can seem unstable, most of all where that element is among its competing phases.", "r²SCAN can give a metal moments that are too large, or that the real one lacks, and can choose the wrong order."], "values": {"log_moment_slope_with_log_volume": 0.91, "hydrostatic_bulk_modulus_GPa": 58.6}, "structure": {"cell": {"a": 10.182, "b": 3.858, "c": 8.365, "beta": 118.47}, "sites": [["Hf", "2a", 0, 0, 0], ["Cr", "2a", 0.2984, 0, 0.3794], ["Sb", "2a", 0.2927, 0, 0.7256], ["Sb", "2a", 0.557, 0, 0.2951], ["Sb", "2a", 0.7438, 0, 0.0741], ["Sb", "2a", 0.9758, 0, 0.6288]], "relaxed_in": "r²SCAN", "starting_structure": "a guess, made by putting other elements into another crystal's structure, and relaxing or resizing it with learned potentials"}, "ground_state": {"method": "r²SCAN", "program": "dft", "energy_above_hull_meV_per_atom": 125, "magnetic_order": "antiferromagnetic"}, "notes_on_the_results": {"notes": ["With 2% less and more volume (steps of 0.02 in ln V), and the shape and atoms relaxed, in the same magnetic order, the pressure changes by +1.22 and −1.13 GPa, which is a bulk modulus of 58.6 GPa. Each 1% of volume changes a by 0.11%, b by 0.51% and c by 0.25%, and the angles too.", "The integral of the spin density's size, which is 0.75 μB per atom, changes by −1.98% when squeezed and by +1.67% when stretched, so d ln m/d ln V is 0.91."]}, "run_times": {"this_property": ["r²SCAN relaxation in a fixed cell, 9 runs (12 atoms, 400 k-points, spin-polarised): from 80 s (3 steps) to 3.6 min (5 steps) on 16 vCPUs (Intel Xeon), summing to 20 min."]}}